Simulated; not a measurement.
{"formula": "TiSi", "space_group": "Pnma", "property": "relaxed structure and ground state", "method": {"name": "r²SCAN", "program": "VASP 6.6.1", "in_general": "The crystal is relaxed with density functional theory in VASP, a plane-wave PAW code, using r²SCAN, a meta-GGA functional, with spin. DFT starts from a learned potential's guess (PET-MAD or PET-OMat) where that lies near the starting structure, and from the starting structure too where the guess goes far. A few collinear magnetic orders are tried wherever a moment survives, and the relaxation keeps the starting symmetry unless such an order lowers it. All this is at 0 K, for perfectly ordered crystals, without zero-point energy, spin–orbit coupling, a Hubbard U or long-range dispersion forces. VASP gives the energies, forces and stresses, and our own optimiser moves the atoms and the cell, with the stress corrected for the finite cutoff."}, "structure": {"cell": {"a": 6.506, "b": 3.633, "c": 4.99}, "sites": [["Ti", "4c", 0.1758, 0.25, 0.1283], ["Si", "4c", 0.044, 0.25, 0.6446]], "relaxed_in": "r²SCAN", "starting_structure": "a calculated one from the Materials Project", "before_relaxation": {"space_group": "Pnma", "cell": {"a": 6.512, "b": 3.632, "c": 4.993}, "sites": [["Ti", "4c", 0.1757, 0.25, 0.1282], ["Si", "4c", 0.0439, 0.25, 0.6446]]}}, "values": {"volume_Å3_per_atom": 14.74, "density_g_per_cm3": 4.28, "formation_energy_eV_per_atom": -0.793, "cohesive_energy_eV_per_atom": 5.46, "band_gap_eV": 0.0, "magnetic_order": "none"}, "notes_on_the_results": {"notes": ["Relaxed TiSi: space group Pnma, 8 atoms in the primitive cell, 14.74 Å³ per atom, 4.28 g/cm³", "Neighbours: Ti has 7 Si at 2.56 to 2.76 Å and 8 Ti (2 at 3.19, 4 at 3.23 and 2 at 3.47 Å). Si has 2 Si at 2.39 Å and 7 Ti at 2.56 to 2.76 Å.", "Formation energy: −0.793 eV per atom, from ω-Ti (space group P6/mmm, lower in r²SCAN than its usual form) and Si (space group Fd-3m).", "Cohesive energy: 5.46 eV per atom, from free atoms. The elements' own are Ti 4.67, Si 4.67. These all leave out spin–orbit coupling, which usually lowers a free atom's energy more than a bound one's, and so would probably lower the crystal's cohesive energy by up to about 0.03 eV per atom.", "Magnetism: no moments. No lower state came from starting with parallel spins.", "Band gap (r²SCAN): none, as the valence and conduction bands overlap, by at least 0.40 eV. The density of states at the Fermi level, averaged over about 0.1 eV, is 0.25 per eV per atom."]}, "run_times": {"this_calculation": ["VASP, r²SCAN single point, 4 runs (8 atoms): from 73 s (200 k-points, light settings) to 4.1 min (360 k-points) on 4 vCPUs, summing to 9.1 min.", "The learned potential PET-OMat, finite-difference Hessian to precondition DFT's relaxation, 2 runs (8 atoms): 8 to 10 s each on 4 vCPUs.", "VASP, r²SCAN relaxation, 2 runs (8 atoms): 78 s (168 k-points, 3 steps) and 2.7 min (360 k-points, 2 steps) on 16 vCPUs.", "VASP, r²SCAN single point with band energies (8 atoms, 360 k-points, bands at 834 k-points): 11 min on 16 vCPUs (AMD EPYC).", "Together these used 4.6 vCPU-hours."]}}